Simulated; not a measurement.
{"capacitor": "A film of polar (Pca2₁) ZrO₂ (001), 8 cation planes thick, at the polar bulk's lattice, between Co-ended CoSi₂(001) electrodes", "model": "It's a periodic stack at 0 K, which starts as one domain with abrupt, coherent interfaces, though the search may move their outermost anions. One slab of the electrode joins the film's top to the next image's bottom, which shorts the capacitor. The cell's area is 26.7 Å², each plane has 2 of the film's cations, and the electrodes are strained onto it. Unless a change is named, the film starts stoichiometric, with each face ending in half of a plane of O, one for each outermost cation. Polarisation is counted from the cubic fluorite's, with every O kept between its two planes of cations.", "method": "Plane-wave PAW DFT in VASP 6.6.1 at 520 eV, with 6 irreducible k-points, Gaussian smearing of 0.15 eV and no spin. For each face the learned potential PET-MAD proposed structures, from a basin-hopping search of the registry and the outermost atoms' places, at one orientation of the electrode. Where it found several low ones, they were ranked by three DFT steps each, in a film of 6 cation planes whose middle was held as in the bulk. The whole stack's atoms and its third cell vector were then relaxed in r²SCAN+rVV10, with PET-MAD proposing the steps. Every other method is a single point on that structure. A barrier is the distance from the Fermi level to the film's band edge, extrapolated to its outermost cations along the straight line of the electrostatic potential at its middle's atoms, whose slope is the field. In a polar (001) fluorite that line is fitted with a tail from each face, which falls to 31% a plane, so its field is the one that the middle would have without the faces' distortions. r²SCAN+rVV10's edges are those of a crystal that repeats the film's middle, on a Γ-centred mesh and without spin–orbit coupling. Each other method's edges are those, moved by its difference from r²SCAN+rVV10 in the bulk. r²SCAN+rVV10, PBEsol, LDA and RPBE, whose gaps are too small, are each self-consistent in the whole stack. The values with HSE06's edges keep r²SCAN+rVV10's potential and Fermi level in the stack. The polarisation is the Berry phase of the crystal that repeats the middle, and the displacement field adds the electrons' response to the film's field, by PBEsol's optical permittivity. A layer's offset is null where it lacks a fifth or more of the bulk's anions. A contact is a pair within 1.2 times the sum of its covalent radii, and isn't a bond where anions lie between two metals.", "known_errors": "These ideal interfaces miss our marks against measured ones, which are rough, oxidised and full of defects. Our 52 barriers with HSE06's edges are a mean of 0.6 eV (28%) off, counting three that we couldn't calculate as wholly wrong, and their changes between electrodes 0.47 eV (94%), with 71% of signs right. In GaN the Fermi level always came out too near the valence band, by up to 1.2 eV. In our own tests, HSE06 in the whole stack differed from its edges alone by a mean of 0.15 eV, and by up to 0.7 (25%). An electrode twice as thick moved two stacks' barriers by up to 0.07 eV (3%), and Quantum ESPRESSO matched VASP's PBEsol barriers to a mean of 0.01 eV (under 1%). The barriers' changes on switching also miss our mark. Eight are a mean of 0.7 eV (130%) from measured ones, which is worse than guessing no change. SrRuO₃'s screening length on BaTiO₃ is 2.1 and 3.4 times two measured ones. An electrode twice as thick moved two stacks' changes by 0.05 eV (14 and 10%). Faces of nearly the same energy can have very different barriers, and the search can miss a lower one. Between HfO₂, Hf₀.₅Zr₀.₅O₂ and ZrO₂ on one electrode, beyond the usual shift between those films, 30% of the barriers differed by over 0.25 eV (14% of their mean), and the worst by 2.5 eV, which can reverse the change on switching. So such a difference may come from the face that was found, and not from the film or electrode.", "numerical_checks": "The relaxation took 5 DFT points, and left a largest force of 0.021 eV/Å. With the faces' tails fitted, r²SCAN+rVV10's voltage across the film, as the top's barrier less the bottom's, is 1.52 V, where a plain line gives 1.12. A single point with spin ended with no moment over 0.05 µB. A finer k-mesh moves PBEsol's barriers by up to 0.004 eV (0.1% of its gap), and the voltage across the film from 1.411 to 1.404 V (by 0%).", "the_film's_bulk": {"lattice": "stress-free", "atoms_in_its_cell": 12, "that_cell's_r²SCAN+rVV10_edges_A": [5.269, 5.059, 5.081], "angles_deg": [90.0, 90.0, 90.0], "gaps_eV": {"r²SCAN+rVV10": 4.39, "PBEsol": 3.83, "LDA": 3.79, "RPBE": 3.93, "TASK": 5.1, "HSE06": 5.53}, "the_polar_phase's_r²SCAN+rVV10_polarisation_across_the_film_uC_per_cm2": 54.3, "its_PBEsol_optical_permittivity": 5.43}, "the_electrodes": {"crystal": "fluorite-type CoSi₂", "face": "Co-ended CoSi₂(001)", "r²SCAN+rVV10_bulk_a_b_c_A": [5.307, 5.307, 5.307], "principal_strains_to_fit_the_film_percent": [-0.7, -4.7], "atomic_planes": 7, "atoms_in_its_first_plane": {"Co": 2}}, "on_switching": {"about": "The downward state is the upward one inverted. Each polarity has its own lowest interfaces, so these include any change in their bonding or registry, which a real electrode may not follow. The effective screening length is ε₀ times the barrier's change over the displacement field's, and is negative where that bonding outweighs the imperfect screening.", "either_electrode": {"electron_barrier_with_the_polarisation_pointing_away_less_towards_it_eV": {"r²SCAN+rVV10": -1.52, "PBEsol": -1.41, "LDA": -1.41, "RPBE": -1.44, "the_methods_agree_in_sign": "yes", "PBEsol_on_a_finer_k-mesh": -1.4}, "r²SCAN+rVV10_effective_screening_length_A": -0.091}}, "polarised_upwards": {"outcome": "It stays polar, with 129% of the bulk's polarisation across its middle.", "between_the_outermost_cation_planes_A": 17.48, "barriers_at_the_bottom_and_top_eV": {"HSE06's edges on r²SCAN+rVV10's line-up": {"for_electrons": [1.71, 3.23], "for_holes": [3.86, 2.33]}, "r²SCAN+rVV10": {"for_electrons": [1.3, 2.82], "for_holes": [3.13, 1.61]}, "PBEsol": {"for_electrons": [1.11, 2.52], "for_holes": [2.75, 1.34]}, "LDA": {"for_electrons": [1.08, 2.49], "for_holes": [2.74, 1.33]}, "RPBE": {"for_electrons": [1.13, 2.57], "for_holes": [2.84, 1.39]}, "PBEsol_on_a_finer_k-mesh": {"for_electrons": [1.11, 2.52], "for_holes": [2.75, 1.35]}}, "upward_field_in_the_film_MV_per_cm": {"r²SCAN+rVV10": 8.7, "PBEsol": 8.1, "LDA": 8.1, "RPBE": 8.3}, "r²SCAN+rVV10_in_the_middle": {"upward_polarisation_of_its_structure_at_no_field_uC_per_cm2": 69.8, "upward_displacement_field_uC_per_cm2": 74.0, "strain_across_the_film_percent": -0.6}, "r²SCAN+rVV10_cation_planes_from_the_bottom": {"height_A": [0.0, 2.53, 5.07, 7.6, 10.12, 12.64, 15.12, 17.48], "cations'_offset_above_their_layer's_anions_A": [null, 0.36, 0.36, 0.37, 0.37, 0.38, 0.4, null], "that_offset_in_the_bulk_A": [0.29, 0.29, 0.29, 0.29, 0.29, 0.29, 0.29, 0.29], "states_at_the_Fermi_level_per_eV_and_cation": [0.03, 0.0021, 0.00019, 1.2e-05, 2.3e-05, 0.00034, 0.0051, 0.068], "nearest_phase_of_each_pair_of_neighbouring_layers": ["polar upwards", "polar upwards", "polar upwards", "polar upwards", "polar upwards", "polar upwards", "polar upwards, but distorted"], "cations'_mean_Bader_charge_e": [2.62, 2.68, 2.68, 2.68, 2.68, 2.68, 2.68, 2.41]}, "r²SCAN+rVV10_interfaces": {"bottom": {"outermost_cations_to_the_electrode's_first_plane_A": 2.4, "that_plane's_buckling_A": 0.0, "outermost_non-metals'_heights_beyond_those_cations_A": {"O": [1.28, 1.28]}, "contacts_from_the_film_to_the_electrode": [{"pair": "O–Co", "per_nm2": 15.0, "shortest_and_mean_A": [2.02, 2.03]}, {"pair": "Zr–Co", "per_nm2": 22.5, "shortest_and_mean_A": [3.23, 3.45]}], "Bader_charge_of_the_electrode's_nearer_half_e_per_nm2": 3.01, "outermost_non-metals'_mean_Bader_charges_e": {"O": -1.26}, "search": "PET-MAD relaxed 192 structures, and DFT tried 3. In J/m² over the chosen one they had 0.25, 0.00, 0.56 in r²SCAN+rVV10, roughly, and -0.02, 0.00, 0.20 on PET-MAD."}, "top": {"outermost_cations_to_the_electrode's_first_plane_A": 1.75, "that_plane's_buckling_A": 0.0, "outermost_non-metals'_heights_beyond_those_cations_A": {"O": [-0.02, -0.02]}, "contacts_from_the_film_to_the_electrode": [{"pair": "O–Co", "per_nm2": 7.5, "shortest_and_mean_A": [1.89, 1.9]}, {"pair": "Zr–Co", "per_nm2": 30.0, "shortest_and_mean_A": [2.9, 3.13]}, {"pair": "Zr–Si", "per_nm2": 3.8, "shortest_and_mean_A": [3.43, 3.43]}], "the_film_is_reconstructed_here": "Its atoms under the outermost cations lie up to 0.5 Å from the bulk's sites.", "Bader_charge_of_the_electrode's_nearer_half_e_per_nm2": -2.12, "outermost_non-metals'_mean_Bader_charges_e": {"O": -1.28}, "search": "PET-MAD relaxed 192 structures, and DFT tried 2. In J/m² over the chosen one they had 0.00, 0.14 in r²SCAN+rVV10, roughly, and 0.00, 0.28 on PET-MAD."}}, "r²SCAN+rVV10_structure": {"formula": "O32Zr16Co8Si12", "cell_A": [[0.0, 5.059, 0.0], [-5.269, 0.0, 0.0], [-0.005, 0.005, 29.873]], "atoms_x_y_z_A": "Co -0.16 0.06 -5.13; Co -2.81 2.47 -5.13; Si -4.13 3.79 -3.93; Si -1.49 3.80 -3.93; Si -1.49 1.26 -3.61; Si -4.13 1.27 -3.60; Co -0.19 2.74 -2.40; Co -2.82 4.84 -2.40; O -4.18 3.84 -1.28; O -1.55 3.73 -1.28; Zr -2.84 2.68 0.00; Zr -0.20 4.89 0.00; O -4.61 1.60 0.55; O -1.98 0.90 0.55; O -1.29 3.57 1.24; O -3.93 3.99 1.25; Zr -2.50 4.97 2.53; Zr -5.14 2.59 2.53; O -3.34 1.65 3.11; O -0.70 0.85 3.11; O -4.05 4.00 3.76; O -1.42 3.56 3.76; Zr -2.83 2.61 5.07; Zr -0.20 4.95 5.07; O -4.64 1.65 5.63; O -2.01 0.85 5.63; O -3.92 4.00 6.30; O -1.29 3.56 6.30; Zr -2.50 4.95 7.60; Zr -5.14 2.61 7.60; O -3.33 1.66 8.16; O -0.69 0.84 8.16; O -4.05 4.00 8.83; O -1.41 3.56 8.83; Zr -2.84 2.61 10.12; Zr -0.20 4.95 10.12; O -4.66 1.67 10.66; O -2.02 0.83 10.66; O -3.93 4.01 11.37; O -1.30 3.55 11.37; Zr -2.49 4.96 12.64; Zr -5.13 2.60 12.64; O -3.28 1.71 13.11; O -0.64 0.79 13.11; O -4.02 4.02 13.90; O -1.38 3.54 13.90; Zr -2.85 2.59 15.12; Zr -0.22 4.97 15.12; O -4.78 1.81 15.41; O -2.15 0.69 15.41; O -3.99 4.05 16.45; O -1.36 3.51 16.45; O -3.14 1.89 17.46; O -0.51 0.62 17.46; Zr -2.49 5.03 17.48; Zr -5.13 2.53 17.48; Co -0.18 0.03 19.23; Co -2.81 2.50 19.23; Si -1.49 3.79 20.52; Si -4.13 3.80 20.53; Si -4.13 1.26 20.59; Si -1.50 1.27 20.61; Co -0.17 2.55 21.97; Co -2.80 5.05 21.97; Si -4.12 1.26 23.31; Si -1.49 1.27 23.32; Si -1.49 3.80 23.34; Si -4.12 3.80 23.35"}}, "run_times": ["r²SCAN+rVV10 relaxation of the film's bulk crystal in VASP (12 atoms): 608 s on 32 vCPUs (AMD EPYC).", "r²SCAN+rVV10, PBEsol, LDA, RPBE, TASK band edges of the film's bulk crystal in VASP (12 atoms): 92 s on 32 vCPUs (AMD EPYC).", "HSE06 band edges of the film's bulk crystal in VASP (12 atoms): 2,387 s on 32 vCPUs (AMD EPYC).", "r²SCAN+rVV10 Berry phases and PBEsol optical permittivity of the film's bulk crystal in VASP (12 atoms): 736 s on 32 vCPUs (AMD EPYC).", "r²SCAN+rVV10 relaxation of an electrode's bulk crystal in VASP (12 atoms): 708 s on 16 vCPUs (AMD EPYC).", "search for an interface's structure with the learned potential PET-MAD, 2 runs (44 atoms): 304 to 406 s each on 32 vCPUs (AMD EPYC).", "first relaxation of a capacitor with the learned potential PET-MAD, 5 runs (56 to 68 atoms): 10 to 12 s each on 8 vCPUs (AMD EPYC).", "r²SCAN+rVV10 relaxation of a capacitor in VASP, with steps from PET-MAD, 5 runs (56 to 68 atoms): 698 to 1,451 s each on 32 vCPUs (AMD EPYC, Intel Xeon).", "r²SCAN+rVV10 single point of a capacitor in VASP, with Bader charges by critic2 (68 atoms): 634 s on 32 vCPUs (Intel Xeon).", "PBEsol, LDA, RPBE single points of a capacitor in VASP (68 atoms): 423 s on 32 vCPUs (AMD EPYC).", "PBEsol single point of a capacitor in VASP (68 atoms): 249 s on 32 vCPUs (AMD EPYC).", "r²SCAN+rVV10 single point of a capacitor with spin in VASP (68 atoms): 1,045 s on 32 vCPUs (AMD EPYC).", "single points of a capacitor in VASP, with no result: 751 s on 32 vCPUs (AMD EPYC).", "r²SCAN+rVV10 band edges and Berry phase of a crystal that repeats the film's middle in VASP (12 atoms): 142 s on 32 vCPUs (AMD EPYC)."]}